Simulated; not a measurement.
{"formula": "Ag5S2F", "space_group": "Cm", "property": "orbital make-up of the electronic states", "method": {"name": "r²SCAN, with Löwdin's projections of the states", "program": "our DFT code", "known_error": "In our tests on 61 crystals, our DFT code and VASP agreed within 0.05 eV on a centre and 1 point on a share nine times in ten, but another choice of orbitals often changes a share by 10 to 60% of itself, and typically moves a centre by 0.1 eV, or by 0.3 for an early metal's d and 0.7 for a metal's p."}, "notes": ["Our DFT code projects the states on free atoms' orbitals, made orthogonal by Löwdin's method, and our own script averages over energy, so counts and shares are approximate.", "A shell's centre is the mean energy of the middle 80% of its filled states, over all its element's atoms, and its marks are the means around their 10% and 90% points. Its count includes its share of the bonds, so a formally empty shell has one too.", "What a shell has below the lowest energy that is counted, as in the 2s bands of N, O and F, is left out, so its count can be short.", "Energies are from the Fermi level, and states are counted down to −12 eV. A shell may have gaps between its marks, so its centre is a mean and needn't be a level. Weight in a distant band can pull a mark far out, and the centre too.", "Densities of states are of both spins, and are converged to about 5%, except beside narrow peaks and in dips. Those at the Fermi level are averaged over about 0.1 eV, so beside a steep edge they take in its tail.", "The rest of the states lies in shells that aren't named, such as most elements' outer s, or in no orbital, as between the atoms. Most metals' empty p shells aren't projected on, so their neighbours' counts and shares take in part of that weight.", "The remaining notes are on the crystal's structure and ground state.", "r²SCAN puts Cu's and Ag's filled d levels too high, so such a compound's gap is typically 0.6 to 1.1 eV too narrow, and can close."], "structure": {"cell": {"a": 8.487, "b": 8.921, "c": 3.942, "beta": 107.25}, "sites": [["Ag", "2a", 0, 0, 0], ["Ag", "2a", 0.2872, 0, 0.6087], ["Ag", "2a", 0.6371, 0, 0.8127], ["Ag", "4b", 0.441, 0.2104, 0.2482], ["S", "4b", 0.1516, 0.2246, 0.8354], ["F", "2a", 0.8361, 0, 0.3903]], "relaxed_in": "r²SCAN", "starting_structure": "a calculated one from the Alexandria database"}, "values": {"filled_shells": {"Ag 4d": {"electrons_per_atom": 9.8, "centre_eV": -3.7, "lower_mark_eV": -5.1, "upper_mark_eV": -2.1}, "S 3p": {"electrons_per_atom": 4.9, "centre_eV": -3.13, "lower_mark_eV": -5.8, "upper_mark_eV": -0.5}, "F 2p": {"electrons_per_atom": 5.7, "centre_eV": -3.74, "lower_mark_eV": -5.4, "upper_mark_eV": -1.6}}, "states_at_the_fermi_level_per_eV_per_atom": 0.074, "mean_states_per_eV_per_atom_in_ranges_from_the_fermi_level": {"−1.5 to 0 eV": 0.56, "−0.3 to 0 eV": 0.28, "0 to 0.3 eV": 0.033, "0 to 1.5 eV": 0.09}, "shares_at_the_fermi_level_percent": {"S 3p": 60, "Ag 4d": 31, "F 2p": 1, "the rest": 9}, "states_at_the_fermi_level_per_eV_per_atom_of_its_element": {"Ag 4d": 0.036, "S 3p": 0.18, "F 2p": 0.006}}, "ground_state": {"method": "r²SCAN", "program": "our DFT code", "energy_above_hull_meV_per_atom": 46, "magnetic_order": "none"}, "notes_on_the_results": {"notes": ["Within 1.5 eV of the Fermi level the density of states, per eV and atom and averaged over about 0.1 eV, is highest (0.84) at the lower end of that range. Within 1.5 eV of the Fermi level it is lowest (0.032) at +0.15 eV."]}, "run_times": {"this_property": ["Our DFT code, r²SCAN single point with density of states (8 atoms, 360 k-points, 2,057-point k-mesh for the density of states): 52 s on 16 vCPUs (AMD EPYC)."]}}